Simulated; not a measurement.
{"formula": "K5LiBi2", "space_group": "P6_3/mmc", "property": "spin–orbit splittings at the band edges", "method": {"name": "r²SCAN with spin–orbit coupling", "program": "dft", "known_error": "In our tests on 11 semiconductors with no atom heavier than tellurium, r²SCAN's split-off energies were typically 5% under the measured ones (in Carrier and Wei, arXiv:cond-mat/0403409), while its gaps are usually too narrow, and its spin splittings have had only one test against measurement (Sakano et al., arXiv:1205.3005)."}, "notes": ["The bands, and so the gap, were made self-consistent with spin–orbit coupling, with no atom moved.", "The crystal has an inversion, which with time reversal keeps every level twofold, so no band's spins are split.", "The remaining notes are on the crystal's structure and ground state.", "The ground state's two gaps alone don't show whether spin–orbit coupling has inverted the bands.", "Without spin–orbit coupling, the gap in r²SCAN+rVV10 of a compound of Pb, Bi or Po can be far wider than the real one, as it is in PbTe and Bi₂Te₃.", "With spin–orbit coupling a gap in r²SCAN+rVV10 is usually too narrow, unless the bands are inverted, so it needn't be nearer the real one than the gap without."], "caution": "Some of these results are doubtful; see the notes after them.", "structure": {"cell": {"a": 6.117, "c": 20.677}, "sites": [["K", "2c", "1/3", "2/3", 0.25], ["K", "4e", 0, 0, 0.1349], ["K", "4f", "1/3", "2/3", 0.0517], ["Li", "2d", "1/3", "2/3", 0.75], ["Bi", "4f", "1/3", "2/3", 0.6218]], "relaxed_in": "r²SCAN+rVV10", "starting_structure": "a calculated one from the Alexandria database"}, "values": {"r²SCAN_gap_without_the_coupling_eV": 0.48, "r²SCAN_gap_with_the_coupling_eV": 0.11, "valence_top_at": "Γ", "conduction_bottom_at": "Γ", "valence_spin_splitting_meV": 0, "valence_spin_splitting_coefficient_α_eV_Å": 0, "conduction_spin_splitting_meV": 0, "conduction_spin_splitting_coefficient_α_eV_Å": 0}, "ground_state": {"method": "r²SCAN+rVV10", "program": "dft", "energy_above_hull_meV_per_atom": 23, "magnetic_order": "none"}, "notes_on_the_results": {"notes": ["In so narrow a gap the coupling may have inverted the bands, which this calculation doesn't check.", "Without the coupling, neither edge is a threefold level that lies clear of the other bands, so no split-off energy is given."]}, "run_times": {"this_property": ["r²SCAN single point, 2 runs (16 atoms): 10 s (32 k-points) and 19 s (72 k-points) on 4 vCPUs (Intel Xeon).", "r²SCAN single point with band energies, 2 runs (16 atoms, 50 k-points): 16 s (bands at 44 k-points) and 17 s (bands at 18 k-points) on 16 vCPUs (Intel Xeon).", "r²SCAN+SOC single point with band energies (16 atoms, 50 k-points, with a search for the band edges over many further k-points): 33 s on 16 vCPUs (Intel Xeon).", "Together these used 20 vCPU-minutes."]}}